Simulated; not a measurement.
{"formula": "BeTe", "space_group": "F-43m", "property": "the gap, split-off energies, and Rashba and valley splittings of an insulator", "method": {"name": "a study of the band edges with spin–orbit coupling, starting from the crystal as relaxed in r²SCAN", "program": "dft", "settings": {"functional": "r2SCAN"}, "run_in": "r²SCAN with spin–orbit coupling", "as_run": ["The DFT code calculated the crystal again in r²SCAN with spin–orbit coupling, self-consistently and with no atom moved."], "in_general": "The DFT code finds the band edges self-consistently with spin–orbit coupling, on the ground state's structure. A Rashba or other linear coefficient is half the slope at which the spins' branches part, from where time reversal joins them. In r²SCAN, split-off energies lie typically 5% under the measurements in Carrier and Wei (arXiv:cond-mat/0403409). One giant Rashba splitting matches Sakano's photoemission (arXiv:1205.3005). The gaps are too narrow. The DFT code gives the levels and spins. Our own scripts take their differences and slopes, and take the crystal field out of a split-off energy by Hopfield's model."}, "notes": ["The DFT code calculated the crystal again in r²SCAN with spin–orbit coupling, self-consistently and with no atom moved."], "structure": {"cell": {"a": 5.658}, "sites": [["Be", "4a", 0, 0, 0], ["Te", "4c", 0.25, 0.25, 0.25]], "relaxed_in": "r²SCAN", "starting_structure": "a calculated one from the Materials Project"}, "values": {"band_gap_with_spin–orbit_coupling_in_r²SCAN_in_eV": 2.09, "split-off_energy_of_the_valence_edge_in_r²SCAN_in_eV": 0.928, "spin_splitting_at_the_valence_edge_in_r²SCAN_in_meV": 0, "linear_coefficient_of_the_valence_edge's_spin_splitting_in_r²SCAN_in_eV_Å": null, "share_of_Rashba's_pattern_in_the_valence_edge's_spins_in_r²SCAN_in_%": null, "share_of_the_valence_edge's_spins_on_one_axis_in_r²SCAN_in_%": null, "overall_share_of_the_valence_edge's_spins_on_one_axis_in_r²SCAN_in_%": null, "split-off_energy_of_the_conduction_edge_in_r²SCAN_in_eV": null, "spin_splitting_at_the_conduction_edge_in_r²SCAN_in_meV": 0, "linear_coefficient_of_the_conduction_edge's_spin_splitting_in_r²SCAN_in_eV_Å": 0.01, "share_of_Rashba's_pattern_in_the_conduction_edge's_spins_in_r²SCAN_in_%": 0, "share_of_the_conduction_edge's_spins_on_one_axis_in_r²SCAN_in_%": null, "overall_share_of_the_conduction_edge's_spins_on_one_axis_in_r²SCAN_in_%": null, "valley_splitting_of_the_valence_edge_in_r²SCAN_in_meV": 0}, "notes_on_the_results": {"notes": ["Band gap with the coupling: 2.09 eV, indirect, from Γ to X, against 2.37 eV without it.", "Without the coupling, the valence edge at Γ is a threefold level. With it, the edge there is fourfold, counting spins, and a twofold level lies 928 meV lower, which is the split-off energy.", "Without the coupling, the conduction edge isn't a threefold level that lies clear of the other bands, so it gets no split-off energy.", "Spins at the valence edge: the band's two branches lie within 1 meV of each other. At Γ the level is fourfold, or nearly, so no one linear coefficient describes it.", "Spins at the conduction edge: the band's two branches lie within 1 meV of each other. Near X they have no splitting that is linear in k, or one with a coefficient under 0.05 eV Å."]}, "run_times": {"this_calculation": ["r²SCAN+SOC single point with band energies (2 atoms, 6×6×6 k-mesh, with a search for the band edges over many further k-points): 6 s on 4 vCPUs (Intel Xeon)."]}}